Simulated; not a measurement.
{"formula": "Ba2TiS4", "space_group": "P2_1/m", "property": "point defect", "of": {"defect": "interstitial S"}, "method": {"name": "DD-RSH-CAM supercell at one k-point, with the atoms held where r²SCAN+rVV10 left them after a search in PBEsol, and corrected for its size", "program": "VASP 6.6.1, with our DFT code for the band gap and the permittivities, and pydefect 0.10.1 for the correction"}, "notes": ["Charges from +2 to −2 were calculated, in a supercell of 56 atoms whose images lie 11.5 Å apart. There, at one mean-value k-point, away from Γ, VASP relaxed 16 defect structures with PBEsol, and then, with r²SCAN+rVV10, the best at each charge that the defect held. A relaxation stops, often at its first step in the second functional, once it is predicted to gain under 4 meV more in the first or 8 meV in the second, and that gain is counted. One that runs out of steps may have up to 50 meV left. The size correction (after Kumagai and Oba) uses a static permittivity of 9.8 to 15.8 by axis.", "VASP then ran DD-RSH-CAM on six of the defect's structures and on the perfect cell, with the atoms held. Those are the states that were stable in r²SCAN or might become so, and the hybrid hasn't tested any other charge. The valence-band top is the perfect cell's highest level, moved by r²SCAN's step from its k-point to the true top, and the gap of 4.0 eV is DD-RSH-CAM's by our DFT code. DD-RSH-CAM's share of exact exchange falls from 100% at short range to 20% at long range, which is the inverse of the crystal's electronic permittivity, and is half way between at 0.4 Å. Where a band edge is made of d levels whose shell isn't full, DD-RSH-CAM's gap can be far too wide: by 1 to 3 eV in the monoxides from MnO to NiO (Liu et al., 2020, J. Phys.: Condens. Matter 32, 015502). In our tests it is 0.7 eV too wide in TiO₂, whose shell is empty, and in LiCoO₂, whose cobalt has no moment, it is 6.5 eV where HSE06 gives 4.2.", "Only its likeliest places were calculated, so a lower one may have been missed. Only the nearest neighbours are listed, so longer bonds may be left out.", "The remaining notes are on the crystal's structure and ground state.", "The gap in r²SCAN+rVV10 is typically 20 to 30% too narrow, by our tests."], "caution": "Some of these results are doubtful; see the notes after them.", "values": {"host_band_gap_eV": 4.01, "stable_charges": [2, 0, -2], "transition_levels": [{"charges": "+2/0", "above_valence_band_eV": 0.75, "below_conduction_band_eV": 3.25}, {"charges": "0/-2", "above_valence_band_eV": 3.08, "below_conduction_band_eV": 0.92}]}, "structure": {"cell": {"a": 6.809, "b": 6.763, "c": 8.972, "beta": 109.54}, "sites": [["Ba", "2e", 0.2054, 0.25, 0.0388], ["Ba", "2e", 0.299, 0.25, 0.5794], ["Ti", "2e", 0.791, 0.25, 0.2116], ["S", "2e", 0.5777, 0.25, 0.3582], ["S", "2e", 0.63, 0.25, 0.9462], ["S", "4f", -0.0097, 0.0059, 0.7241]], "relaxed_in": "r²SCAN+rVV10", "starting_structure": "a calculated one from the Alexandria database"}, "ground_state": {"method": "r²SCAN+rVV10", "program": "our DFT code", "energy_above_hull_meV_per_atom": 0, "magnetic_order": "none"}, "notes_on_the_results": {"notes": ["As the Fermi level rises through the gap, the defect's charge goes from +2 to 0, then −2. (+2/0) lies 0.75 eV above the valence-band top and 3.25 eV below the conduction-band bottom. It takes more than one electron at once (negative U), and there the charge +1 lies 0.47 eV higher. (0/−2) lies 3.08 eV above the valence-band top and 0.92 eV below the conduction-band bottom. It takes more than one electron at once (negative U), and there the charge −1 lies 0.25 eV higher.", "Counting from the valence-band top, the study from r²SCAN+rVV10's energies, in HSE06's gap of 3.3 eV, has (+2/0) at 0.28 eV; (0/−2) at 2.64 eV. That puts (+2/0) 3.02 eV and (0/−2) 0.66 eV below HSE06's conduction-band bottom.", "At a charge of −2, it has 2 Ti at 2.44 to 2.57 Å, 1 S at 2.93 Å and 3 Ba at 2.98 to 3.22 Å, and one S atom has moved 1.1 Å away from it. At a charge of 0, it has 1 S at 2.11 Å and 1 Ti at 2.46 Å, and one S atom has moved 0.9 Å away from it. At a charge of +2, it has 2 S at 2.11 to 2.18 Å, and one S atom has moved 1.0 Å towards it.", "At a charge of +2, DD-RSH-CAM leaves a force of 0.8 eV/Å, net of any in the perfect cell, on an atom, so that state might gain up to some tenths of an eV by relaxing.", "In the study in r²SCAN, the last hole at a charge of +2 is bound hardly more deeply, if at all, than one that traps itself in the perfect crystal, which gains perhaps 0.19 eV with its self-interaction avoided. So it may belong or pass to the host, and that charge may not be stable.", "Another form of this crystal is 3 meV per atom lower, so this one may be unstable to a distortion that this supercell can't hold."], "on_the_method": {"known_error": "This sort of defect wasn't checked systematically, but donors' levels deeper than 0.1 eV were 0.4 eV from measured ones on average, and anion vacancies' 0.2 eV."}}, "run_times": {"this_property": ["Our DFT code, r²SCAN DFPT permittivity and Born charges with their ground state (14 atoms, 40 k-points, further k-points of its own for the field's response): 24 s on 16 vCPUs (AMD EPYC).", "Our DFT code, RPA@r²SCAN dielectric matrix at one q-point with its ground state (14 atoms, 2 k-points, 1,624 empty bands, 150 eV screening cutoff): 98 s on 16 vCPUs (Intel Xeon).", "Our DFT code, DD-RSH-CAM single point (14 atoms, 24 k-points): 2.1 min on 16 vCPUs (Intel Xeon).", "Our DFT code, DD-RSH-CAM's screened stand-in single point with band energies (14 atoms, 24 k-points, bands at 3 k-points): 4.3 min on 16 vCPUs (Intel Xeon).", "Our DFT code, r²SCAN single point, 2 runs (14 atoms): 12 s (24 k-points) and 25 s (96 k-points) on 4 vCPUs (AMD EPYC).", "Our DFT code, r²SCAN single point with band energies, 3 runs (14 atoms, 24 k-points): from 9 s (bands at 50 k-points) to 17 s (bands at 86 k-points) on 16 vCPUs (AMD EPYC), summing to 36 s.", "Our DFT code, r²SCAN single point with band energies (14 atoms, 24 k-points, bands at 10 k-points): 15 s on 4 vCPUs (AMD EPYC).", "Our DFT code, HSE06 single point with band energies (14 atoms, 24 k-points, bands at 3 k-points): 2.7 min on 16 vCPUs (AMD EPYC).", "Our DFT code, r²SCAN single point with band energies (14 atoms, 72 k-points, bands at 4 k-points): 21 s on 4 vCPUs (Intel Xeon).", "Our DFT code, r²SCAN DFPT Γ-point phonons, permittivity and Born charges with their ground state (14 atoms, 40 k-points, further k-points of its own for the field's response): 42 s on 16 vCPUs (AMD EPYC).", "pydefect, finite-size charge corrections, 27 runs: 2 to 4 s each on 4 vCPUs, summing to 63 s.", "Its runs, timed or not, include those on the perfect crystal, and the semilocal search for the defect's structures."]}}